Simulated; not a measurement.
{"formula": "KBiMgBr6", "space_group": "P312", "property": "spin–orbit splittings at the band edges", "method": {"name": "r²SCAN with spin–orbit coupling", "program": "dft", "known_error": "In our tests on 11 semiconductors with no atom heavier than tellurium, r²SCAN's split-off energies were typically 5% under the measured ones (in Carrier and Wei, arXiv:cond-mat/0403409), while its gaps are usually too narrow, and its spin splittings have had only one test against measurement (Sakano et al., arXiv:1205.3005)."}, "notes": ["The bands, and so the gap, were made self-consistent with spin–orbit coupling, with no atom moved.", "Coordinates of k are in the reciprocal axes of the conventional cell.", "The remaining notes are on the crystal's structure and ground state.", "Without spin–orbit coupling, the gap in r²SCAN+rVV10 of a compound of Pb, Bi or Po can be far wider than the real one, as it is in PbTe and Bi₂Te₃.", "With spin–orbit coupling a gap in r²SCAN+rVV10 is usually too narrow, so it needn't be nearer the real one than the gap without."], "structure": {"cell": {"a": 7.152, "c": 6.896}, "sites": [["K", "1a", 0, 0, 0], ["Bi", "1d", "1/3", "2/3", 0.5], ["Mg", "1f", "2/3", "1/3", 0.5], ["Br", "6l", 0.3781, 0.02, 0.2693]], "relaxed_in": "r²SCAN+rVV10", "starting_structure": "a calculated one from the Alexandria database"}, "values": {"r²SCAN_gap_without_the_coupling_eV": 3.85, "r²SCAN_gap_with_the_coupling_eV": 2.68, "valence_top_at": "near k = (0.67, −0.33, 0.25)", "conduction_bottom_at": "near k = (0.67, −0.33, 0.21)", "valence_spin_splitting_meV": 59, "conduction_spin_splitting_meV": 290}, "ground_state": {"method": "r²SCAN+rVV10", "program": "dft", "energy_above_hull_meV_per_atom": 21, "magnetic_order": "none"}, "notes_on_the_results": {"notes": ["Without the coupling, the conduction edge at A has three levels within 341 meV. With it, the second pair of levels there lies 1.60 eV higher than the first, and the third 1.88 eV higher. The closest fit to one threefold level has a split-off energy of 1.71 eV. That doesn't count as a value, since levels so far apart may be unrelated, and fit by chance.", "Without the coupling, the valence edge isn't a threefold level that lies clear of the other bands, so it gets no split-off energy.", "Spins at the valence edge: the band's two branches lie 59 meV apart, with their spins along [0 0 1]. The edge is a valley away from the k-points at which time reversal makes them meet, so it has no linear coefficient. Of such points the band comes nearest to the edge at M, 93 meV lower, near which its branches part by 2αk, with α of 0.33 eV Å along [0 3 1], 0.21 along [2 1 0], and 0.11 at right angles to both.", "Spins at the conduction edge: the band's two branches lie 293 meV apart, with their spins along [0 0 1]. The edge is a valley away from the k-points at which time reversal makes them meet, so it has no linear coefficient. Of such points the band comes nearest to the edge at A, 101 meV higher, near which its branches part by 2αk, with α of 0.32 eV Å in every direction."]}, "run_times": {"this_property": ["r²SCAN single point, 2 runs (9 atoms): 12 s (4×4×4 k-mesh) and 20 s (150 k-points) on 4 vCPUs (Intel Xeon).", "r²SCAN single point with band energies, 2 runs (9 atoms, 4×4×4 k-mesh): 28 s (bands at 29 k-points) and 30 s (bands at 36 k-points) on 4 vCPUs (Intel Xeon).", "r²SCAN+SOC single point with band energies (9 atoms, 4×4×4 k-mesh, with a search for the band edges over many further k-points): 40 s on 16 vCPUs (Intel Xeon).", "Together these used 17 vCPU-minutes."]}}